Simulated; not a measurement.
{"formula": "SrSb2O6", "space_group": "P-31m", "property": "quasiparticle band gap", "method": {"name": "G₀W₀ from r²SCAN, without phonons or spin–orbit coupling, but for the values that name the coupling", "program": "dft", "known_error": "In our tests on 25 oxides such as SnO₂, CaO and LaAlO₃, G₀W₀ from r²SCAN missed 12 measured band gaps by 0.4 eV on average, either way, and lay 0.3 above 13 edges of absorption."}, "notes": ["For the gap with spin–orbit coupling, each band edge is moved as the coupling moves it in r²SCAN.", "Excitons absorb light below this gap: by some tens of meV in a covalent semiconductor, by up to several tenths of an eV in an oxide, and by 1 to 4 eV where molecular ions or separate groups, such as NO₂⁻ or VO₄³⁻, hold them.", "The DFT code gives the quasiparticle levels, and our own scripts extrapolate them in plane waves and k-points and interpolate them onto a denser mesh of k-points.", "Coordinates of k are in the reciprocal axes of the conventional cell."], "structure": {"cell": {"a": 5.291, "c": 5.397}, "sites": [["Sr", "1a", 0, 0, 0], ["Sb", "2d", "1/3", "2/3", 0.5], ["O", "6k", 0.3771, 0, 0.2951]], "relaxed_in": "r²SCAN", "starting_structure": "a measured one from the Crystallography Open Database"}, "values": {"band_gap_eV": 5.68, "gap_type": "indirect", "valence_top_at": "near k = (0.34, 0.32, 0.23)", "conduction_bottom_at": "Γ", "least_direct_gap_eV": 5.94, "least_direct_gap_at": "Γ", "numerical_error_eV": 0.07, "quasiparticle_weight_at_valence_top": 0.78, "quasiparticle_weight_at_conduction_bottom": 0.84, "gap_between_the_same_states_in_r²SCAN_eV": 3.73, "gap_between_the_same_states_with_bare_exchange_eV": 13.2, "band_gap_with_spin_orbit_eV": 5.68, "least_direct_gap_with_spin_orbit_eV": 5.95}, "measured": ["Measured: band gap 5.0 eV (powder, optical)."], "ground_state": {"method": "r²SCAN", "program": "dft", "energy_above_hull_meV_per_atom": 0, "band_gap_eV": 3.73, "band_gap_with_spin_orbit_eV": 3.73, "magnetic_order": "none"}, "notes_on_the_results": {"notes": ["On 64 k-points, with the screening and the empty bands cut off at 100 eV, G₀W₀'s gap is an unconverged 5.42 eV. Extrapolating the mesh, from 24 and 64 points, changes that by −0.01 eV. Extrapolating the basis, by runs with harder PAW files and cutoffs of up to 260 eV on a coarser mesh, and by a remainder that is fitted to higher cutoffs in small cells, changes it by +0.26 eV. An edge lies between the mesh's points, where the correction is interpolated. The numerical error is about ±0.07 eV, mostly from the basis.", "Spin–orbit coupling changes r²SCAN's gap by under 0.02 eV."]}, "run_times": {"this_property": ["G₀W₀@r²SCAN quasiparticle energies with their ground state, 6 runs (9 atoms): from 4 s (3 k-points, 335 bands, 100 eV screening cutoff) to 16 s (4×4×4 k-mesh, 335 bands, 100 eV screening cutoff) on 4 vCPUs (AMD EPYC), summing to 54 s.", "r²SCAN single point with band energies, 2 runs (9 atoms, 81 k-points): 3 s (bands at 1 k-point) and 5 s (bands at 4 k-points) on 4 vCPUs.", "r²SCAN+SOC single point with band energies (9 atoms, 81 k-points, with a search for the band edges over many further k-points): 11 s on 4 vCPUs (AMD EPYC).", "Together these used 4.9 vCPU-minutes."]}}